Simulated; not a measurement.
{"formula": "Rb2AgAlH6", "space_group": "I4/mmm", "property": "band gap", "method": {"name": "HSE06, without phonons or spin–orbit coupling, but for the values that name the coupling", "program": "dft", "known_error": "In our tests on 80 compounds of Cu or Ag, HSE06 missed the measured gap by 0.35 eV on average, and was usually too narrow."}, "notes": ["HSE06's band edges were sought on its k-mesh, at points where the ground state's bands lie at or near their edges, and where its own levels pointed to a narrower gap. So a place that symmetry doesn't fix is usually taken from those bands, and is only rough.", "Coordinates of k are in the reciprocal axes of the conventional cell."], "values": {"band_gap_eV": 2.1, "gap_type": "indirect", "valence_top_at": "zone-boundary point k = (0.5, 0.5, 0)", "conduction_bottom_at": "Γ", "least_direct_gap_eV": 3.1, "least_direct_gap_at": "near k = (0.2, 0.2, 0)", "band_gap_with_spin_orbit_eV": 2.1}, "structure": {"cell": {"a": 6.204, "c": 7.378}, "sites": [["Rb", "4d", 0, 0.5, 0.25], ["Ag", "2a", 0, 0, 0], ["Al", "2b", 0, 0, 0.5], ["H", "4e", 0, 0, 0.2391], ["H", "8h", 0.3031, 0.3031, 0]], "relaxed_in": "r²SCAN", "starting_structure": "a calculated one from the Alexandria database"}, "ground_state": {"method": "r²SCAN", "program": "dft", "energy_above_hull_meV_per_atom": 67, "band_gap_eV": 1.6, "magnetic_order": "none"}, "notes_on_the_results": {"notes": ["Spin–orbit coupling doesn't change the gap in r²SCAN on this structure, and so is taken not to change HSE06's."]}, "run_times": {"this_property": ["HSE06 single point with band energies, 2 runs (10 atoms, 75 k-points, bands at 1 k-point): 9 s each on 16 vCPUs (Intel Xeon).", "r²SCAN+SOC single point with band energies (10 atoms, 75 k-points, with a search for the band edges over many further k-points): 10 s on 16 vCPUs (Intel Xeon).", "Together these used 7.5 vCPU-minutes.", "Of these, the runs added for a study of the band edges with spin–orbit coupling (methods run: r²SCAN+SOC) used 2.7 vCPU-minutes.", "A calculation may also rest on runs that weren't added for it."]}}